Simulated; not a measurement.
{"formula": "C18H16BrFO2", "space_group": "P1", "property": "band gap", "method": {"name": "HSE06, without phonons or spin–orbit coupling, but for the values that name the coupling", "program": "dft", "known_error": "In our tests on crystals of molecules or rare-gas atoms, HSE06's gap was 2 to 4.6 eV narrower than our G₀W₀'s and 3.8 narrower than one measured band gap, though 0.3 above one edge of absorption."}, "notes": ["HSE06's band edges were sought on its k-mesh, at points where the ground state's bands lie at or near their edges, and where its own levels pointed to a narrower gap. So a place that symmetry doesn't fix is usually taken from those bands, and is only rough.", "Coordinates of k are in the reciprocal axes of the conventional cell."], "values": {"band_gap_eV": 4.86, "gap_type": "indirect", "valence_top_at": "zone-boundary point k = (0.5, 0.5, 0.5)", "conduction_bottom_at": "zone-boundary point k = (0.5, 0, 0)", "least_direct_gap_eV": 4.92, "least_direct_gap_at": "near k = (0.32, −0.19, 0.15)", "band_gap_with_spin_orbit_eV": 4.85}, "structure": {"cell": {"a": 6.564, "b": 8.542, "c": 14.167, "alpha": 87.9, "beta": 82.8, "gamma": 77.88}, "sites": [["C", "1a", 0, 0, 0], ["C", "1a", 0.0084, 0.5023, 0.9761], ["C", "1a", 0.0692, 0.9632, 0.3661], ["C", "1a", 0.104, 0.4061, 0.322], ["C", "1a", 0.1425, 0.4392, 0.8139], ["C", "1a", 0.1783, 0.4515, 0.9076], ["C", "1a", 0.309, 0.7809, 0.5662], ["C", "1a", 0.399, 0.792, 0.6484], ["C", "1a", 0.426, 0.7045, 0.9985], ["C", "1a", 0.4389, 0.7247, 0.4841], ["C", "1a", 0.4853, 0.811, 0.1578], ["C", "1a", 0.5708, 0.4682, 0.0987], ["C", "1a", 0.5627, 0.7713, 0.0553], ["C", "1a", 0.6192, 0.5911, 0.0255], ["C", "1a", 0.6146, 0.7485, 0.6501], ["C", "1a", 0.624, 0.9842, 0.9341], ["C", "1a", 0.6559, 0.6813, 0.4831], ["C", "1a", 0.6665, 0.146, 0.5423], ["C", "1a", 0.6959, 0.2261, 0.1753], ["C", "1a", 0.6881, 0.2582, 0.4701], ["C", "1a", 0.6943, 0.8817, 0.0076], ["C", "1a", 0.7166, 0.527, 0.3253], ["C", "1a", 0.7416, 0.6928, 0.5673], ["C", "1a", 0.7404, 0.0936, 0.8939], ["C", "1a", 0.7732, 0.5245, 0.8574], ["C", "1a", 0.7916, 0.6289, 0.3922], ["C", "1a", 0.8036, 0.5395, 0.9519], ["C", "1a", 0.8111, 0.1124, 0.6079], ["C", "1a", 0.8558, 0.3368, 0.4615], ["C", "1a", 0.8834, 0.8908, 0.0402], ["C", "1a", 0.8922, 0.4474, 0.3796], ["C", "1a", 0.9182, 0.7435, 0.3455], ["C", "1a", 0.9286, 0.1018, 0.9269], ["C", "1a", 0.9414, 0.4748, 0.7877], ["C", "1a", 0.9769, 0.1919, 0.6009], ["C", "1a", 0.9994, 0.3032, 0.5284], ["H", "1a", 0.0369, 0.5107, 0.0493], ["H", "1a", 0.0184, 0.188, 0.8962], ["H", "1a", 0.0897, 0.167, 0.6521], ["H", "1a", 0.1002, 0.027, 0.4259], ["H", "1a", 0.1104, 0.4699, 0.2544], ["H", "1a", 0.13, 0.3637, 0.5235], ["H", "1a", 0.1449, 0.0073, 0.0271], ["H", "1a", 0.1512, 0.2772, 0.3101], ["H", "1a", 0.1409, 0.8164, 0.5655], ["H", "1a", 0.2135, 0.9084, 0.3228], ["H", "1a", 0.2789, 0.6842, 0.0348], ["H", "1a", 0.3361, 0.4208, 0.9274], ["H", "1a", 0.3689, 0.7136, 0.42], ["H", "1a", 0.3912, 0.7284, 0.1914], ["H", "1a", 0.4239, 0.7399, 0.9246], ["H", "1a", 0.4762, 0.9802, 0.9085], ["H", "1a", 0.5372, 0.0839, 0.5471], ["H", "1a", 0.5627, 0.5011, 0.3446], ["H", "1a", 0.6145, 0.8176, 0.1982], ["H", "1a", 0.59, 0.1634, 0.146], ["H", "1a", 0.5742, 0.2828, 0.4195], ["H", "1a", 0.6252, 0.2733, 0.245], ["H", "1a", 0.6158, 0.5501, 0.8368], ["H", "1a", 0.6827, 0.7576, 0.7149], ["H", "1a", 0.6833, 0.1732, 0.8372], ["H", "1a", 0.7593, 0.548, 0.2504], ["H", "1a", 0.7948, 0.0252, 0.6644], ["H", "1a", 0.8474, 0.1468, 0.1792], ["H", "1a", 0.91, 0.6581, 0.5681], ["H", "1a", 0.9376, 0.8146, 0.0989], ["H", "1a", 0.9145, 0.4624, 0.7148], ["H", "1a", 0.9694, 0.0438, 0.3214], ["O", "1a", 0.3976, 0.4691, 0.1406], ["O", "1a", 0.7385, 0.3542, 0.112], ["O", "1a", 0.96, 0.8432, 0.4076], ["O", "1a", 0.9762, 0.748, 0.2608], ["Br", "1a", 0.2214, 0.8659, 0.7613], ["Br", "1a", 0.3729, 0.3679, 0.7192], ["F", "1a", 0.2576, 0.4488, 0.3719], ["F", "1a", 0.3534, 0.9648, 0.161]], "relaxed_in": "r²SCAN+rVV10", "starting_structure": "a measured one from the Crystallography Open Database"}, "ground_state": {"method": "r²SCAN+rVV10", "program": "dft", "energy_above_hull_meV_per_atom": 222, "band_gap_eV": 4.06, "magnetic_order": "none"}, "notes_on_the_results": {"notes": ["The gap with spin–orbit coupling is HSE06's, less the 0.01 eV that the coupling takes from the gap in r²SCAN on this structure.", "The remaining notes are on the crystal's structure and ground state.", "Its volume ends 5% smaller than in the measured structure from which it began. The calculation leaves out thermal and zero-point expansion."]}, "run_times": {"this_property": ["HSE06 single point with band energies (76 atoms, 8 k-points, bands at 5 k-points): 67 s on 32 vCPUs (Intel Xeon).", "r²SCAN single point, 2 runs (76 atoms): 24 s (18 k-points) and 63 s (60 k-points) on 16 vCPUs (Intel Xeon).", "r²SCAN single point with band energies, 3 runs (76 atoms, 18 k-points): from 50 s (bands at 15 k-points) to 83 s (bands at 64 k-points) on 16 vCPUs (Intel Xeon), summing to 3.6 min.", "r²SCAN+SOC single point with band energies (76 atoms, 18 k-points, with a search for the band edges over many further k-points): 5.5 min on 16 vCPUs (Intel Xeon).", "Together these used 3.4 vCPU-hours.", "Of these, the runs added for a study of the band edges with spin–orbit coupling (methods run: r²SCAN, r²SCAN+SOC) used 2.8 vCPU-hours.", "A calculation may also rest on runs that weren't added for it."]}}